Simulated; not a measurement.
{"formula": "TlBi4F13", "space_group": "I-4", "property": "spin–orbit splittings at the band edges", "method": {"name": "r²SCAN with spin–orbit coupling", "program": "dft", "known_error": "In our tests on 11 semiconductors with no atom heavier than tellurium, r²SCAN's split-off energies were typically 5% under the measured ones (in Carrier and Wei, arXiv:cond-mat/0403409), while its gaps are usually too narrow, and its spin splittings have had only one test against measurement (Sakano et al., arXiv:1205.3005)."}, "notes": ["The bands, and so the gap, were made self-consistent with spin–orbit coupling, with no atom moved.", "Coordinates of k are in the reciprocal axes of the conventional cell.", "The remaining notes are on the crystal's structure and ground state.", "Without spin–orbit coupling, the gap in r²SCAN of a compound of Pb, Bi or Po can be far wider than the real one, as it is in PbTe and Bi₂Te₃.", "With spin–orbit coupling a gap in r²SCAN is usually too narrow, so it needn't be nearer the real one than the gap without."], "values": {"r²SCAN_gap_without_the_coupling_eV": 4.9, "r²SCAN_gap_with_the_coupling_eV": 4.03, "valence_top_at": "Γ", "conduction_bottom_at": "near k = (0.04, 0, 0.71)", "valence_spin_splitting_meV": 0, "valence_spin_splitting_coefficient_α_eV_Å": "under 0.05", "conduction_spin_splitting_meV": 5}, "structure": {"cell": {"a": 9.178, "c": 6.382}, "sites": [["Tl", "2a", 0, 0, 0], ["Bi", "8g", 0.0513, 0.3023, 0.5053], ["F", "2c", 0, 0.5, 0.25], ["F", "8g", 0.0616, 0.3591, 0.8917], ["F", "8g", 0.0896, 0.8555, 0.6619], ["F", "8g", 0.1187, 0.7599, 0.2797]], "relaxed_in": "r²SCAN", "starting_structure": "a guess, made by putting other elements into another crystal's structure, and relaxing or resizing it with learned potentials"}, "ground_state": {"method": "r²SCAN", "program": "dft", "energy_above_hull_meV_per_atom": 0, "magnetic_order": "none"}, "notes_on_the_results": {"notes": ["Without the coupling, neither edge is a threefold level that lies clear of the other bands, so no split-off energy is given.", "Spins at the valence edge: the band's two branches lie within 1 meV of each other. Near Γ they have no splitting that is linear in k, or one with a coefficient under 0.05 eV Å. The fit gives about 0.011, which is too small to be resolved here.", "Spins at the conduction edge: the band's two branches lie 4.7 meV apart. The edge is a valley away from the k-points at which time reversal makes them meet, so it has no linear coefficient. Of such points the band comes nearest to the edge at the zone-boundary point k = (1, 0, 0), 92 meV higher, near which its branches part by 2αk, with α of 0.07 eV Å across [0 0 1] and next to nothing along it."]}, "run_times": {"this_property": ["r²SCAN+SOC single point with band energies (18 atoms, 32 k-points, with a search for the band edges over many further k-points): 52 s on 16 vCPUs (Intel Xeon)."]}}